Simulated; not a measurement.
{"formula": "Sc2RuBi", "space_group": "P4/mmm", "property": "orbital make-up of the electronic states", "method": {"name": "r²SCAN, with Löwdin's projections of the states", "program": "our DFT code", "known_error": "In our tests on 61 crystals, our DFT code and VASP agreed within 0.05 eV on a centre and 1 point on a share nine times in ten, but another choice of orbitals often changes a share by 10 to 60% of itself, and typically moves a centre by 0.1 eV, or by 0.3 for an early metal's d and 0.7 for a metal's p."}, "notes": ["Our DFT code projects the states on free atoms' orbitals, made orthogonal by Löwdin's method, and our own script averages over energy, so counts and shares are approximate.", "A shell's centre is the mean energy of the middle 80% of its filled states, over all its element's atoms, and its marks are the means around their 10% and 90% points. Its count includes its share of the bonds, so a formally empty shell has one too.", "Energies are from the Fermi level, and states are counted down to −12 eV, or −17 for Sc 3d, Bi 6s and Bi 6p. A shell may have gaps between its marks, so its centre is a mean and needn't be a level. Weight in a distant band can pull a mark far out, and the centre too.", "Densities of states are of both spins, and are converged to about 5%, except beside narrow peaks and in dips. Those at the Fermi level are averaged over about 0.1 eV, so beside a steep edge they take in its tail.", "The rest of the states lies in shells that aren't named, such as most elements' outer s, or in no orbital, as between the atoms. Most metals' empty p shells aren't projected on, so their neighbours' counts and shares take in part of that weight.", "The d shell of Sc is wide enough to take in part of the neighbours' states, so its weight in the filled states and at the Fermi level can be too high.", "These states are calculated without spin–orbit coupling, which would split Bi 6p."], "structure": {"cell": {"a": 3.265, "c": 7.939}, "sites": [["Sc", "2g", 0, 0, 0.1931], ["Ru", "1c", 0.5, 0.5, 0], ["Bi", "1d", 0.5, 0.5, 0.5]], "relaxed_in": "r²SCAN", "starting_structure": "a calculated one from the Alexandria database"}, "values": {"filled_shells": {"Sc 3d": {"electrons_per_atom": 1.8, "centre_eV": -2.24, "lower_mark_eV": -4.0, "upper_mark_eV": -0.7}, "Ru 4d": {"electrons_per_atom": 7.5, "centre_eV": -2.32, "lower_mark_eV": -3.5, "upper_mark_eV": -1.3}, "Bi 6s": {"electrons_per_atom": 1.8, "centre_eV": -11.43, "lower_mark_eV": -13.1, "upper_mark_eV": -5.8}, "Bi 6p": {"electrons_per_atom": 3.6, "centre_eV": -3.44, "lower_mark_eV": -6.4, "upper_mark_eV": -1.0}}, "states_at_the_fermi_level_per_eV_per_atom": 0.28, "mean_states_per_eV_per_atom_in_ranges_from_the_fermi_level": {"−1.5 to 0 eV": 0.52, "−0.3 to 0 eV": 0.23, "0 to 0.3 eV": 0.37, "0 to 1.5 eV": 0.99}, "shares_at_the_fermi_level_percent": {"Sc 3d": 49, "Bi 6p": 24, "Ru 4d": 9, "Bi 6s": 4, "the rest": 14}, "states_at_the_fermi_level_per_eV_per_atom_of_its_element": {"Sc 3d": 0.28, "Ru 4d": 0.099, "Bi 6s": 0.043, "Bi 6p": 0.27}}, "ground_state": {"method": "r²SCAN", "program": "our DFT code", "energy_above_hull_meV_per_atom": 124, "magnetic_order": "none"}, "notes_on_the_results": {"notes": ["Within 1.5 eV of the Fermi level the density of states, per eV and atom and averaged over about 0.1 eV, is highest (1.72) at +1.05 eV. Within 1.5 eV of the Fermi level it is lowest (0.22) at −0.10 eV."]}, "run_times": {"this_property": ["Our DFT code, r²SCAN single point with density of states (4 atoms, 605 k-points, 3,600-point k-mesh for the density of states): 17 s on 4 vCPUs (AMD EPYC)."]}}